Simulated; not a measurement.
{"formula": "Ag2Mn2GeS6", "space_group": "C2/m", "property": "orbital make-up of the electronic states", "method": {"name": "r²SCAN, with Löwdin's projections of the states", "program": "our DFT code", "known_error": "In our tests on 61 crystals, our DFT code and VASP agreed within 0.05 eV on a centre and 1 point on a share nine times in ten, but another choice of orbitals often changes a share by 10 to 60% of itself, and typically moves a centre by 0.1 eV, or by 0.3 for an early metal's d and 0.7 for a metal's p."}, "notes": ["Our DFT code projects the states on free atoms' orbitals, made orthogonal by Löwdin's method, and our own script averages over energy, so counts and shares are approximate.", "A shell's centre is the mean energy of the middle 80% of its filled states, over all its element's atoms, and its marks are the means around their 10% and 90% points. Its count includes its share of the bonds, so a formally empty shell has one too.", "Energies are from the valence-band top, and states are counted down to −12 eV, or −17 for Ge 4s, Ge 4p and S 3p. A shell may have gaps between its marks, so its centre is a mean and needn't be a level. Weight in a distant band can pull a mark far out, and the centre too.", "The shares of the highest filled and the lowest empty state are means over any states that are degenerate with them. Those within 0.3 eV can differ, since a flatter band nearby can outweigh that state.", "The rest of the states lies in shells that aren't named, such as most elements' outer s, or in no orbital, as between the atoms. Most metals' empty p shells aren't projected on, so their neighbours' counts and shares take in part of that weight.", "The remaining notes are on the crystal's structure and ground state.", "r²SCAN can choose the wrong magnetic order, or give one to a crystal that really has none."], "caution": "The crystal's structure or ground state is in some doubt; see the notes after the results.", "structure": {"cell": {"a": 6.373, "b": 10.261, "c": 6.699, "beta": 101.33}, "sites": [["Ag", "4g", 0, 0.1573, 0], ["Mn", "4h", 0, 0.3362, 0.5], ["Ge", "2c", 0, 0, 0.5], ["S", "4i", 0.7068, 0, 0.6958], ["S", "8j", -0.184, 0.1676, 0.2897]], "relaxed_in": "r²SCAN", "starting_structure": "a calculated one from the Alexandria database"}, "values": {"filled_shells": {"Ag 4d": {"electrons_per_atom": 9.8, "centre_eV": -3.6, "lower_mark_eV": -4.9, "upper_mark_eV": -2.1}, "Mn 3d": {"electrons_per_atom": 5.2, "centre_eV": -3.34, "lower_mark_eV": -4.9, "upper_mark_eV": -1.5}, "Ge 4s": {"electrons_per_atom": 1.3, "centre_eV": -9.87, "lower_mark_eV": -14.9, "upper_mark_eV": -5.5}, "Ge 4p": {"electrons_per_atom": 2.2, "centre_eV": null, "lower_mark_eV": null, "upper_mark_eV": -2.4}, "S 3p": {"electrons_per_atom": 4.7, "centre_eV": -3.32, "lower_mark_eV": -5.9, "upper_mark_eV": -1.1}}, "shares_within_0.3_eV_of_the_valence_band_top_percent": {"S 3p": 58, "Mn 3d": 23, "Ag 4d": 8, "the rest": 9}, "shares_within_0.3_eV_of_the_conduction_band_bottom_percent": {"S 3p": 53, "Mn 3d": 32, "Ge 4s": 3, "Ag 4d": 3, "Ge 4p": 1, "the rest": 7}, "shares_of_the_highest_filled_state_percent": {"S 3p": 59, "Mn 3d": 22, "Ag 4d": 8, "Ge 4s": 1, "the rest": 10}, "shares_of_the_lowest_empty_state_percent": {"S 3p": 51, "Mn 3d": 34, "Ge 4s": 6, "Ag 4d": 1, "Ge 4p": 1, "the rest": 8}}, "ground_state": {"method": "r²SCAN", "program": "our DFT code", "energy_above_hull_meV_per_atom": 61, "magnetic_order": "antiferromagnetic"}, "notes_on_the_results": {"notes": ["Part of Ge 4p lies far down, among the s bands, which pull its lower mark down to −13.5 eV, and can pull its centre too, which comes out at −7.25 eV, so neither is given as a value.", "The remaining notes are on the crystal's structure and ground state.", "The crystal's relaxation moved far from the starting structure.", "Without a U, the gap in r²SCAN of a compound with moments on an open d shell can be several times too narrow."]}, "run_times": {"this_property": ["Our DFT code, r²SCAN single point with density of states (22 atoms, 80 k-points, 480-point k-mesh for the density of states, spin-polarised): 4.6 min on 16 vCPUs (AMD EPYC)."]}}